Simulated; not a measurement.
{"formula": "Mn2RuRh", "space_group": "P4/mmm", "property": "orbital make-up of the electronic states", "method": {"name": "r²SCAN, with Löwdin's projections of the states", "program": "our DFT code", "known_error": "In our tests on 61 crystals, our DFT code and VASP agreed within 0.05 eV on a centre and 1 point on a share nine times in ten, but another choice of orbitals often changes a share by 10 to 60% of itself, and typically moves a centre by 0.1 eV, or by 0.3 for an early metal's d and 0.7 for a metal's p."}, "notes": ["Our DFT code projects the states on free atoms' orbitals, made orthogonal by Löwdin's method, and our own script averages over energy, so counts and shares are approximate.", "A shell's centre is the mean energy of the middle 80% of its filled states, over all its element's atoms, and its marks are the means around their 10% and 90% points. Its count includes its share of the bonds, so a formally empty shell has one too.", "Energies are from the Fermi level, and states are counted down to −12 eV. A shell may have gaps between its marks, so its centre is a mean and needn't be a level. Weight in a distant band can pull a mark far out, and the centre too.", "Densities of states are of both spins, and are converged to about 5%, except beside narrow peaks and in dips. Those at the Fermi level are averaged over about 0.1 eV, so beside a steep edge they take in its tail.", "The rest of the states lies in shells that aren't named, such as most elements' outer s, or in no orbital, as between the atoms. Most metals' empty p shells aren't projected on, so their neighbours' counts and shares take in part of that weight.", "The remaining notes are on the crystal's structure and ground state.", "r²SCAN can give a metal moments that are too large, or that the real one lacks, and can choose the wrong order.", "r²SCAN's large moments on Mn made several metals' volumes over 5% too large in our tests."], "values": {"filled_shells": {"Mn 3d": {"electrons_per_atom": 5.5, "centre_eV": -2.8, "lower_mark_eV": -4.7, "upper_mark_eV": -1.0}, "Ru 4d": {"electrons_per_atom": 7.4, "centre_eV": -2.74, "lower_mark_eV": -4.8, "upper_mark_eV": -0.8}, "Rh 4d": {"electrons_per_atom": 8.4, "centre_eV": -2.75, "lower_mark_eV": -4.8, "upper_mark_eV": -0.9}}, "states_at_the_fermi_level_per_eV_per_atom": 0.59, "mean_states_per_eV_per_atom_in_ranges_from_the_fermi_level": {"−1.5 to 0 eV": 1.14, "−0.3 to 0 eV": 0.59, "0 to 0.3 eV": 0.64, "0 to 1.5 eV": 0.59}, "shares_at_the_fermi_level_percent": {"Ru 4d": 36, "Rh 4d": 24, "Mn 3d": 24, "the rest": 16}, "states_at_the_fermi_level_per_eV_per_atom_of_its_element": {"Mn 3d": 0.28, "Ru 4d": 0.85, "Rh 4d": 0.58}}, "structure": {"cell": {"a": 3.013, "c": 6.009}, "sites": [["Mn", "2g", 0, 0, 0.2495], ["Ru", "1c", 0.5, 0.5, 0], ["Rh", "1d", 0.5, 0.5, 0.5]], "relaxed_in": "r²SCAN", "starting_structure": "a calculated one from the Alexandria database"}, "ground_state": {"method": "r²SCAN", "program": "our DFT code", "energy_above_hull_meV_per_atom": 27, "magnetic_order": "ferromagnetic"}, "notes_on_the_results": {"notes": ["Within 1.5 eV of the Fermi level the density of states, per eV and atom and averaged over about 0.1 eV, is highest (2.00) at the lower end of that range. Within 1.5 eV of the Fermi level it is lowest (0.29) at +1.00 eV."]}, "run_times": {"this_property": ["Our DFT code, r²SCAN single point with density of states (4 atoms, 864 k-points, 5,324-point k-mesh for the density of states, spin-polarised): 63 s on 4 vCPUs (AMD EPYC)."]}}